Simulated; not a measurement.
{"formula": "ZrAgB", "space_group": "Cmcm", "property": "orbital make-up of the electronic states", "method": {"name": "r²SCAN, with Löwdin's projections of the states", "program": "our DFT code", "known_error": "In our tests on 61 crystals, our DFT code and VASP agreed within 0.05 eV on a centre and 1 point on a share nine times in ten, but another choice of orbitals often changes a share by 10 to 60% of itself, and typically moves a centre by 0.1 eV, or by 0.3 for an early metal's d and 0.7 for a metal's p."}, "notes": ["Our DFT code projects the states on free atoms' orbitals, made orthogonal by Löwdin's method, and our own script averages over energy, so counts and shares are approximate.", "A shell's centre is the mean energy of the middle 80% of its filled states, over all its element's atoms, and its marks are the means around their 10% and 90% points. Its count includes its share of the bonds, so a formally empty shell has one too.", "Energies are from the Fermi level, and states are counted down to −12 eV, or −17 for Zr 4d and B 2p. A shell may have gaps between its marks, so its centre is a mean and needn't be a level. Weight in a distant band can pull a mark far out, and the centre too.", "Densities of states are of both spins, and are converged to about 5%, except beside narrow peaks and in dips. Those at the Fermi level are averaged over about 0.1 eV, so beside a steep edge they take in its tail.", "The rest of the states lies in shells that aren't named, such as most elements' outer s, or in no orbital, as between the atoms. Most metals' empty p shells aren't projected on, so their neighbours' counts and shares take in part of that weight."], "values": {"filled_shells": {"Zr 4d": {"electrons_per_atom": 3.0, "centre_eV": -2.57, "lower_mark_eV": -6.8, "upper_mark_eV": -0.5}, "Ag 4d": {"electrons_per_atom": 9.7, "centre_eV": -5.33, "lower_mark_eV": -6.4, "upper_mark_eV": -4.0}, "B 2p": {"electrons_per_atom": 2.6, "centre_eV": -3.73, "lower_mark_eV": -7.7, "upper_mark_eV": -1.3}}, "states_at_the_fermi_level_per_eV_per_atom": 0.3, "mean_states_per_eV_per_atom_in_ranges_from_the_fermi_level": {"−1.5 to 0 eV": 0.42, "−0.3 to 0 eV": 0.33, "0 to 0.3 eV": 0.25, "0 to 1.5 eV": 0.32}, "shares_at_the_fermi_level_percent": {"Zr 4d": 66, "B 2p": 9, "Ag 4d": 5, "the rest": 20}, "states_at_the_fermi_level_per_eV_per_atom_of_its_element": {"Zr 4d": 0.59, "Ag 4d": 0.042, "B 2p": 0.081}}, "structure": {"cell": {"a": 3.581, "b": 15.096, "c": 3.207}, "sites": [["Zr", "4c", 0, 0.0881, 0.25], ["Ag", "4c", 0, 0.2969, 0.25], ["B", "4c", 0, 0.4727, 0.25]], "relaxed_in": "r²SCAN", "starting_structure": "a calculated one from the Alexandria database"}, "ground_state": {"method": "r²SCAN", "program": "our DFT code", "energy_above_hull_meV_per_atom": 26, "magnetic_order": "none"}, "notes_on_the_results": {"notes": ["Within 1.5 eV of the Fermi level the density of states, per eV and atom and averaged over about 0.1 eV, is highest (0.58) at −0.90 eV. Within 1.5 eV of the Fermi level it is lowest (0.20) at +0.25 eV."]}, "run_times": {"this_property": ["Our DFT code, r²SCAN single point with density of states (6 atoms, 1,100 k-points, 7,220-point k-mesh for the density of states): 21 s on 16 vCPUs (AMD EPYC)."]}}